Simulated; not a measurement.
{"formula": "Cs2PdBr3Cl", "space_group": "Amm2", "property": "spin–orbit splittings at the band edges", "method": {"name": "r²SCAN with spin–orbit coupling", "program": "dft", "known_error": "In our tests on 11 semiconductors with no atom heavier than tellurium, r²SCAN's split-off energies were typically 5% under the measured ones (in Carrier and Wei, arXiv:cond-mat/0403409), while its gaps are usually too narrow, and its spin splittings have had only one test against measurement (Sakano et al., arXiv:1205.3005)."}, "notes": ["The bands, and so the gap, were made self-consistent with spin–orbit coupling, with no atom moved.", "Coordinates of k are in the reciprocal axes of the conventional cell.", "The remaining notes are on the crystal's structure and ground state.", "In our tests on compounds of Rh, Ir, Pd, Pt or Au with oxygen or a halogen, the gap in r²SCAN+rVV10 was typically 30 to 50% narrower than HSE06's, which may itself be too wide."], "structure": {"cell": {"a": 4.757, "b": 10.505, "c": 11.021}, "sites": [["Cs", "4d", 0, 0.2396, 0], ["Pd", "2b", 0.5, 0, 0.2508], ["Br", "2b", 0.5, 0, 0.4726], ["Br", "4e", 0.5, 0.2343, 0.2503], ["Cl", "2b", 0.5, 0, 0.0389]], "relaxed_in": "r²SCAN+rVV10", "starting_structure": "a calculated one from the Open Quantum Materials Database"}, "values": {"r²SCAN_gap_without_the_coupling_eV": 1.7, "r²SCAN_gap_with_the_coupling_eV": 1.59, "valence_top_at": "zone-boundary point k = (0, 0, 1)", "conduction_bottom_at": "zone-boundary point k = (0, 0, 1)", "valence_spin_splitting_meV": 0, "valence_spin_splitting_coefficient_α_eV_Å": "under 0.05", "conduction_spin_splitting_meV": 0, "conduction_spin_splitting_coefficient_α_eV_Å": "under 0.05"}, "ground_state": {"method": "r²SCAN+rVV10", "program": "dft", "energy_above_hull_meV_per_atom": 20, "magnetic_order": "none"}, "notes_on_the_results": {"notes": ["Without the coupling, the valence edge at the zone-boundary point k = (0, 0, 1) has three levels within 193 meV. With it, the second pair of levels there lies 149 meV lower than the first, and the third 385 meV lower. The closest fit to one threefold level has a split-off energy of 275 meV. That doesn't count as a value, since the fit misses one of the levels by 27 meV.", "Without the coupling, the conduction edge isn't a threefold level that lies clear of the other bands, so it gets no split-off energy.", "Spins at the valence edge: the band's two branches lie within 1 meV of each other. Near the zone-boundary point k = (0, 0, 1) they have no splitting that is linear in k, or one with a coefficient under 0.05 eV Å. The fit gives about 0.042, which is too small to be resolved here.", "Spins at the conduction edge: the band's two branches lie within 1 meV of each other. Near the zone-boundary point k = (0, 0, 1) they have no splitting that is linear in k, or one with a coefficient under 0.05 eV Å."]}, "run_times": {"this_property": ["r²SCAN single point, 2 runs (7 atoms): 14 s (45 k-points) and 21 s (144 k-points) on 4 vCPUs (Intel Xeon).", "r²SCAN single point with band energies, 2 runs (7 atoms, 45 k-points): 16 s (bands at 4 k-points) and 27 s (bands at 46 k-points) on 4 vCPUs (Intel Xeon).", "r²SCAN+SOC single point with band energies (7 atoms, 45 k-points, with a search for the band edges over many further k-points): 28 s on 16 vCPUs (Intel Xeon).", "Together these used 13 vCPU-minutes."]}}